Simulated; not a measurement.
{"series": "on α-cristobalite SiO₂(101) with 4.9 single silanols per nm²: first Si(OEt)₄ binds at O–H and loses OEt as EtOH; and in this step the radical R takes a hydrogen from the grafted group's OEt", "what_changes": "the radical R", "about": "These values are gathered from the members' own records, and the series may have further members that aren't given here. A pair of members is compared in the methods that have both. The methods disagree on it if two put it in opposite orders, each by more than any stated margin, and it's otherwise too close to tell if one is within that margin. Signs are counted likewise. A percentage is null where the mean size is within the margin. Agreement between methods doesn't show that they're right.", "quantities": [{"quantity": "the barrier from the lowest earlier minimum on the surface to the saddle, in eV", "methods_and_checks": ["Plane-wave PAW DFT on slabs in VASP 6.6.1, with no zero-point terms. A learned potential proposed the structures, r²SCAN+rVV10 converged them, and any other method is a single point on those. This sort of step hasn't been checked against measurements. Where 17 of our saddles' energies from the gas were set against experiments, mostly for small molecules on silicon and metals, r²SCAN+rVV10 was off by 0.38 eV on average (70% of their mean size), and too low in 16. On the same structures the error was 0.30 eV (55%) in rev-vdW-DF2, 0.28 eV (51%) in RPBE. These checks, and any counts of repeated searches, are from calculations in our DFT code, another code. On our DFT code's structures for 81 cases, VASP's barriers and energies differed from that code's by a mean 0.016 eV in r²SCAN+rVV10 (1.4% of their mean size), by 0.009 eV or less in HSE06-D3(BJ) and RPBE (under 1%), and by 0.031 eV in rev-vdW-DF2 (3%). In the 38 quickest of 64 cases that were repeated whole, r²SCAN+rVV10's values differed by a median 0.013 eV (1%). But three of those searches ended with another path or site, and had values up to fourfold, or 1.5 eV, apart. RPBE has no dispersion term, so can put a state that dispersion binds, as it does a large adsorbed molecule, far too high. The methods' agreement is therefore also counted without it. A value “on a cluster” is a hybrid's on the slab, corrected to the named method on a cluster that is cut from it, and so isn't independent of that hybrid's."], "members": [{"member": "H", "note": "Its radical was aimed by rule, with no wider search.", "r²SCAN+rVV10": 0.08, "CCSD(T) on a cluster": 0.35, "HSE06-D3(BJ)": 0.19, "rev-vdW-DF2": 0.01, "RPBE": 0.09, "ωB97M-V on a cluster": 0.28}, {"member": "NH₂", "note": "Its own record lists a doubt. Its radical was aimed by rule, with no wider search. It takes a hydrogen bond from an OH neither at the path's start nor at its top saddle.", "r²SCAN+rVV10": 0.17, "CCSD(T) on a cluster": 0.49, "HSE06-D3(BJ)": 0.25, "rev-vdW-DF2": 0.05, "RPBE": 0.16, "ωB97M-V on a cluster": 0.43}, {"member": "O", "note": "A path with no barrier was found."}, {"member": "OH", "note": "A path with no barrier was found."}], "agreement": {"margin": 0.03, "all methods but CCSD(T) on a cluster and RPBE and ωB97M-V on a cluster": {"on_each_member's_sign": {"agree": 1, "disagree": 0, "too_close_to_tell": 1}, "on_each_pair's_order": {"agree": 1, "disagree": 0}}, "all methods": {"on_each_member's_sign": {"agree": 1, "disagree": 0, "too_close_to_tell": 1}, "on_each_pair's_order": {"agree": 1, "disagree": 0}}, "HSE06-D3(BJ) against r²SCAN+rVV10": {"on_each_member's_sign": {"agree": 2, "disagree": 0}, "on_each_pair's_order": {"agree": 1, "disagree": 0}, "mean_difference": 0.095, "mean_absolute_difference_as_percent_of_the_mean_size": 76.0, "mean_absolute_difference_in_changes_between_members_as_percent_of_their_mean_size": 33.3}, "rev-vdW-DF2 against r²SCAN+rVV10": {"on_each_member's_sign": {"agree": 1, "disagree": 0, "too_close_to_tell": 1}, "on_each_pair's_order": {"agree": 1, "disagree": 0}, "mean_difference": -0.095, "mean_absolute_difference_as_percent_of_the_mean_size": 76.0, "mean_absolute_difference_in_changes_between_members_as_percent_of_their_mean_size": 55.6}, "CCSD(T) on a cluster against r²SCAN+rVV10": {"on_each_member's_sign": {"agree": 2, "disagree": 0}, "on_each_pair's_order": {"agree": 1, "disagree": 0}, "mean_difference": 0.295, "mean_absolute_difference_as_percent_of_the_mean_size": 236.0, "mean_absolute_difference_in_changes_between_members_as_percent_of_their_mean_size": 55.6}, "RPBE against r²SCAN+rVV10": {"on_each_member's_sign": {"agree": 2, "disagree": 0}, "on_each_pair's_order": {"agree": 1, "disagree": 0}, "mean_difference": 0.0, "mean_absolute_difference_as_percent_of_the_mean_size": 8.0, "mean_absolute_difference_in_changes_between_members_as_percent_of_their_mean_size": 22.2}, "ωB97M-V on a cluster against r²SCAN+rVV10": {"on_each_member's_sign": {"agree": 2, "disagree": 0}, "on_each_pair's_order": {"agree": 1, "disagree": 0}, "mean_difference": 0.23, "mean_absolute_difference_as_percent_of_the_mean_size": 184.0, "mean_absolute_difference_in_changes_between_members_as_percent_of_their_mean_size": 66.7}}}, {"quantity": "the largest rise on the whole way from the reactants to the products, any desorption included, in eV", "methods_and_checks": ["Plane-wave PAW DFT on slabs in VASP 6.6.1, with no zero-point terms. A learned potential proposed the structures, r²SCAN+rVV10 converged them, and any other method is a single point on those. This sort of step hasn't been checked against measurements. Where 17 of our saddles' energies from the gas were set against experiments, mostly for small molecules on silicon and metals, r²SCAN+rVV10 was off by 0.38 eV on average (70% of their mean size), and too low in 16. On the same structures the error was 0.30 eV (55%) in rev-vdW-DF2, 0.28 eV (51%) in RPBE. These checks, and any counts of repeated searches, are from calculations in our DFT code, another code. On our DFT code's structures for 81 cases, VASP's barriers and energies differed from that code's by a mean 0.016 eV in r²SCAN+rVV10 (1.4% of their mean size), by 0.009 eV or less in HSE06-D3(BJ) and RPBE (under 1%), and by 0.031 eV in rev-vdW-DF2 (3%). In the 38 quickest of 64 cases that were repeated whole, r²SCAN+rVV10's values differed by a median 0.013 eV (1%). But three of those searches ended with another path or site, and had values up to fourfold, or 1.5 eV, apart. RPBE has no dispersion term, so can put a state that dispersion binds, as it does a large adsorbed molecule, far too high. The methods' agreement is therefore also counted without it. A value “on a cluster” is a hybrid's on the slab, corrected to the named method on a cluster that is cut from it, and so isn't independent of that hybrid's."], "members": [{"member": "H", "note": "Its radical was aimed by rule, with no wider search.", "r²SCAN+rVV10": 0.08, "CCSD(T) on a cluster": 0.41, "HSE06-D3(BJ)": 0.22, "rev-vdW-DF2": 0.05, "RPBE": 0.15, "ωB97M-V on a cluster": 0.37}, {"member": "NH₂", "note": "Its own record lists a doubt. Its radical was aimed by rule, with no wider search. It takes a hydrogen bond from an OH neither at the path's start nor at its top saddle.", "r²SCAN+rVV10": 0.27, "CCSD(T) on a cluster": 0.49, "HSE06-D3(BJ)": 0.26, "rev-vdW-DF2": 0.26, "RPBE": 0.16, "ωB97M-V on a cluster": 0.43}, {"member": "O", "note": "No saddle was found. Its radical was aimed by rule, with no wider search.", "r²SCAN+rVV10": 0.2, "HSE06-D3(BJ)": 0.2, "rev-vdW-DF2": 0.22, "RPBE": 0.15}, {"member": "OH", "note": "No saddle was found. Its radical was aimed by rule, with no wider search.", "r²SCAN+rVV10": 0.71, "CCSD(T) on a cluster": 0.62, "HSE06-D3(BJ)": 0.67, "rev-vdW-DF2": 0.68, "RPBE": 0.32, "ωB97M-V on a cluster": 0.64}], "agreement": {"margin": 0.03, "all methods but CCSD(T) on a cluster and RPBE and ωB97M-V on a cluster": {"on_each_member's_sign": {"agree": 4, "disagree": 0}, "on_each_pair's_order": {"agree": 5, "disagree": 0, "too_close_to_tell": 1}}, "all methods": {"on_each_member's_sign": {"agree": 4, "disagree": 0}, "on_each_pair's_order": {"agree": 3, "disagree": 0, "too_close_to_tell": 3}}, "HSE06-D3(BJ) against r²SCAN+rVV10": {"on_each_member's_sign": {"agree": 4, "disagree": 0}, "on_each_pair's_order": {"agree": 5, "disagree": 0, "too_close_to_tell": 1}, "mean_difference": 0.0225, "mean_absolute_difference_as_percent_of_the_mean_size": 15.1, "mean_absolute_difference_in_changes_between_members_as_percent_of_their_mean_size": 28.1}, "rev-vdW-DF2 against r²SCAN+rVV10": {"on_each_member's_sign": {"agree": 4, "disagree": 0}, "on_each_pair's_order": {"agree": 6, "disagree": 0}, "mean_difference": -0.0125, "mean_absolute_difference_as_percent_of_the_mean_size": 7.1, "mean_absolute_difference_in_changes_between_members_as_percent_of_their_mean_size": 8.7}, "RPBE against r²SCAN+rVV10": {"on_each_member's_sign": {"agree": 4, "disagree": 0}, "on_each_pair's_order": {"agree": 3, "disagree": 0, "too_close_to_tell": 3}, "mean_difference": -0.12, "mean_absolute_difference_as_percent_of_the_mean_size": 49.2, "mean_absolute_difference_in_changes_between_members_as_percent_of_their_mean_size": 73.5}, "CCSD(T) on a cluster against r²SCAN+rVV10": {"on_each_member's_sign": {"agree": 3, "disagree": 0}, "on_each_pair's_order": {"agree": 3, "disagree": 0}, "mean_difference": 0.153, "mean_absolute_difference_as_percent_of_the_mean_size": 60.4, "mean_absolute_difference_in_changes_between_members_as_percent_of_their_mean_size": 66.7}, "ωB97M-V on a cluster against r²SCAN+rVV10": {"on_each_member's_sign": {"agree": 3, "disagree": 0}, "on_each_pair's_order": {"agree": 3, "disagree": 0}, "mean_difference": 0.127, "mean_absolute_difference_as_percent_of_the_mean_size": 49.1, "mean_absolute_difference_in_changes_between_members_as_percent_of_their_mean_size": 57.1}}}, {"quantity": "the saddle's energy from the gas, in eV", "methods_and_checks": ["Plane-wave PAW DFT on slabs in VASP 6.6.1, with no zero-point terms. A learned potential proposed the structures, r²SCAN+rVV10 converged them, and any other method is a single point on those. This sort of step hasn't been checked against measurements. Where 17 of our saddles' energies from the gas were set against experiments, mostly for small molecules on silicon and metals, r²SCAN+rVV10 was off by 0.38 eV on average (70% of their mean size), and too low in 16. On the same structures the error was 0.30 eV (55%) in rev-vdW-DF2, 0.28 eV (51%) in RPBE. These checks, and any counts of repeated searches, are from calculations in our DFT code, another code. On our DFT code's structures for 81 cases, VASP's barriers and energies differed from that code's by a mean 0.016 eV in r²SCAN+rVV10 (1.4% of their mean size), by 0.009 eV or less in HSE06-D3(BJ) and RPBE (under 1%), and by 0.031 eV in rev-vdW-DF2 (3%). In the 38 quickest of 64 cases that were repeated whole, r²SCAN+rVV10's values differed by a median 0.013 eV (1%). But three of those searches ended with another path or site, and had values up to fourfold, or 1.5 eV, apart. RPBE has no dispersion term, so can put a state that dispersion binds, as it does a large adsorbed molecule, far too high. The methods' agreement is therefore also counted without it. A value “on a cluster” is a hybrid's on the slab, corrected to the named method on a cluster that is cut from it, and so isn't independent of that hybrid's."], "members": [{"member": "H", "note": "Its radical was aimed by rule, with no wider search.", "r²SCAN+rVV10": 0.06, "CCSD(T) on a cluster": 0.41, "HSE06-D3(BJ)": 0.22, "rev-vdW-DF2": -0.01, "RPBE": 0.15, "ωB97M-V on a cluster": 0.37}, {"member": "NH₂", "note": "Its own record lists a doubt. Its radical was aimed by rule, with no wider search. It takes a hydrogen bond from an OH neither at the path's start nor at its top saddle.", "r²SCAN+rVV10": 0.02, "CCSD(T) on a cluster": 0.35, "HSE06-D3(BJ)": 0.1, "rev-vdW-DF2": -0.12, "RPBE": -0.01, "ωB97M-V on a cluster": 0.29}, {"member": "O", "note": "A path with no barrier was found."}, {"member": "OH", "note": "A path with no barrier was found."}], "agreement": {"margin": 0.03, "all methods but CCSD(T) on a cluster and RPBE and ωB97M-V on a cluster": {"on_each_member's_sign": {"agree": 0, "disagree": 1, "too_close_to_tell": 1}, "on_each_pair's_order": {"agree": 1, "disagree": 0}}, "all methods": {"on_each_member's_sign": {"agree": 0, "disagree": 1, "too_close_to_tell": 1}, "on_each_pair's_order": {"agree": 1, "disagree": 0}}, "HSE06-D3(BJ) against r²SCAN+rVV10": {"on_each_member's_sign": {"agree": 1, "disagree": 0, "too_close_to_tell": 1}, "on_each_pair's_order": {"agree": 1, "disagree": 0}, "mean_difference": 0.12, "mean_absolute_difference_as_percent_of_the_mean_size": 300.0, "mean_absolute_difference_in_changes_between_members_as_percent_of_their_mean_size": 200.0}, "rev-vdW-DF2 against r²SCAN+rVV10": {"on_each_member's_sign": {"agree": 0, "disagree": 0, "too_close_to_tell": 2}, "on_each_pair's_order": {"agree": 1, "disagree": 0}, "mean_difference": -0.105, "mean_absolute_difference_as_percent_of_the_mean_size": 262.5, "mean_absolute_difference_in_changes_between_members_as_percent_of_their_mean_size": 175.0}, "CCSD(T) on a cluster against r²SCAN+rVV10": {"on_each_member's_sign": {"agree": 1, "disagree": 0, "too_close_to_tell": 1}, "on_each_pair's_order": {"agree": 1, "disagree": 0}, "mean_difference": 0.34, "mean_absolute_difference_as_percent_of_the_mean_size": 850.0, "mean_absolute_difference_in_changes_between_members_as_percent_of_their_mean_size": 50.0}, "RPBE against r²SCAN+rVV10": {"on_each_member's_sign": {"agree": 1, "disagree": 0, "too_close_to_tell": 1}, "on_each_pair's_order": {"agree": 1, "disagree": 0}, "mean_difference": 0.03, "mean_absolute_difference_as_percent_of_the_mean_size": 150.0, "mean_absolute_difference_in_changes_between_members_as_percent_of_their_mean_size": 300.0}, "ωB97M-V on a cluster against r²SCAN+rVV10": {"on_each_member's_sign": {"agree": 1, "disagree": 0, "too_close_to_tell": 1}, "on_each_pair's_order": {"agree": 1, "disagree": 0}, "mean_difference": 0.29, "mean_absolute_difference_as_percent_of_the_mean_size": 725.0, "mean_absolute_difference_in_changes_between_members_as_percent_of_their_mean_size": 100.0}}}, {"quantity": "the adsorption energy, in eV", "methods_and_checks": ["Plane-wave PAW DFT on slabs in VASP 6.6.1, with no zero-point terms. A learned potential proposed the structures, r²SCAN+rVV10 converged them, and any other method is a single point on those. This sort of step hasn't been checked against measurements. Where 17 of our saddles' energies from the gas were set against experiments, mostly for small molecules on silicon and metals, r²SCAN+rVV10 was off by 0.38 eV on average (70% of their mean size), and too low in 16. On the same structures the error was 0.30 eV (55%) in rev-vdW-DF2, 0.28 eV (51%) in RPBE. These checks, and any counts of repeated searches, are from calculations in our DFT code, another code. On our DFT code's structures for 81 cases, VASP's barriers and energies differed from that code's by a mean 0.016 eV in r²SCAN+rVV10 (1.4% of their mean size), by 0.009 eV or less in HSE06-D3(BJ) and RPBE (under 1%), and by 0.031 eV in rev-vdW-DF2 (3%). In the 38 quickest of 64 cases that were repeated whole, r²SCAN+rVV10's values differed by a median 0.013 eV (1%). But three of those searches ended with another path or site, and had values up to fourfold, or 1.5 eV, apart. RPBE has no dispersion term, so can put a state that dispersion binds, as it does a large adsorbed molecule, far too high. The methods' agreement is therefore also counted without it. A value “on a cluster” is a hybrid's on the slab, corrected to the named method on a cluster that is cut from it, and so isn't independent of that hybrid's."], "members": [{"member": "H", "note": "Its radical was aimed by rule, with no wider search.", "r²SCAN+rVV10": -0.02, "CCSD(T) on a cluster": 0.06, "HSE06-D3(BJ)": 0.03, "rev-vdW-DF2": -0.03, "RPBE": 0.06, "ωB97M-V on a cluster": 0.09}, {"member": "NH₂", "note": "Its own record lists a doubt. Its radical was aimed by rule, with no wider search. It takes a hydrogen bond from an OH neither at the path's start nor at its top saddle.", "r²SCAN+rVV10": -0.15, "CCSD(T) on a cluster": -0.14, "HSE06-D3(BJ)": -0.15, "rev-vdW-DF2": -0.17, "RPBE": -0.16, "ωB97M-V on a cluster": -0.14}], "agreement": {"margin": 0.03, "all methods but CCSD(T) on a cluster and RPBE and ωB97M-V on a cluster": {"on_each_member's_sign": {"agree": 1, "disagree": 0, "too_close_to_tell": 1}, "on_each_pair's_order": {"agree": 1, "disagree": 0}}, "all methods": {"on_each_member's_sign": {"agree": 1, "disagree": 0, "too_close_to_tell": 1}, "on_each_pair's_order": {"agree": 1, "disagree": 0}}, "HSE06-D3(BJ) against r²SCAN+rVV10": {"on_each_member's_sign": {"agree": 1, "disagree": 0, "too_close_to_tell": 1}, "on_each_pair's_order": {"agree": 1, "disagree": 0}, "mean_difference": 0.025, "mean_absolute_difference_as_percent_of_the_mean_size": 29.4, "mean_absolute_difference_in_changes_between_members_as_percent_of_their_mean_size": 38.5}, "rev-vdW-DF2 against r²SCAN+rVV10": {"on_each_member's_sign": {"agree": 1, "disagree": 0, "too_close_to_tell": 1}, "on_each_pair's_order": {"agree": 1, "disagree": 0}, "mean_difference": -0.015, "mean_absolute_difference_as_percent_of_the_mean_size": 17.6, "mean_absolute_difference_in_changes_between_members_as_percent_of_their_mean_size": 7.7}, "CCSD(T) on a cluster against r²SCAN+rVV10": {"on_each_member's_sign": {"agree": 1, "disagree": 0, "too_close_to_tell": 1}, "on_each_pair's_order": {"agree": 1, "disagree": 0}, "mean_difference": 0.045, "mean_absolute_difference_as_percent_of_the_mean_size": 52.9, "mean_absolute_difference_in_changes_between_members_as_percent_of_their_mean_size": 53.8}, "RPBE against r²SCAN+rVV10": {"on_each_member's_sign": {"agree": 1, "disagree": 0, "too_close_to_tell": 1}, "on_each_pair's_order": {"agree": 1, "disagree": 0}, "mean_difference": 0.035, "mean_absolute_difference_as_percent_of_the_mean_size": 52.9, "mean_absolute_difference_in_changes_between_members_as_percent_of_their_mean_size": 69.2}, "ωB97M-V on a cluster against r²SCAN+rVV10": {"on_each_member's_sign": {"agree": 1, "disagree": 0, "too_close_to_tell": 1}, "on_each_pair's_order": {"agree": 1, "disagree": 0}, "mean_difference": 0.06, "mean_absolute_difference_as_percent_of_the_mean_size": 70.6, "mean_absolute_difference_in_changes_between_members_as_percent_of_their_mean_size": 76.9}}}, {"quantity": "the reaction energy, in eV", "methods_and_checks": ["Plane-wave PAW DFT on slabs in VASP 6.6.1, with no zero-point terms. A learned potential proposed the structures, r²SCAN+rVV10 converged them, and any other method is a single point on those. This sort of step hasn't been checked against measurements. Where 17 of our saddles' energies from the gas were set against experiments, mostly for small molecules on silicon and metals, r²SCAN+rVV10 was off by 0.38 eV on average (70% of their mean size), and too low in 16. On the same structures the error was 0.30 eV (55%) in rev-vdW-DF2, 0.28 eV (51%) in RPBE. These checks, and any counts of repeated searches, are from calculations in our DFT code, another code. On our DFT code's structures for 81 cases, VASP's barriers and energies differed from that code's by a mean 0.016 eV in r²SCAN+rVV10 (1.4% of their mean size), by 0.009 eV or less in HSE06-D3(BJ) and RPBE (under 1%), and by 0.031 eV in rev-vdW-DF2 (3%). In the 38 quickest of 64 cases that were repeated whole, r²SCAN+rVV10's values differed by a median 0.013 eV (1%). But three of those searches ended with another path or site, and had values up to fourfold, or 1.5 eV, apart. RPBE has no dispersion term, so can put a state that dispersion binds, as it does a large adsorbed molecule, far too high. The methods' agreement is therefore also counted without it. A value “on a cluster” is a hybrid's on the slab, corrected to the named method on a cluster that is cut from it, and so isn't independent of that hybrid's."], "members": [{"member": "H", "note": "Its radical was aimed by rule, with no wider search.", "r²SCAN+rVV10": -0.37, "CCSD(T) on a cluster": -0.19, "HSE06-D3(BJ)": -0.19, "rev-vdW-DF2": -0.39, "RPBE": -0.39, "ωB97M-V on a cluster": -0.19}, {"member": "NH₂", "note": "Its own record lists a doubt. Its radical was aimed by rule, with no wider search. It takes a hydrogen bond from an OH neither at the path's start nor at its top saddle.", "r²SCAN+rVV10": -0.49, "CCSD(T) on a cluster": -0.38, "HSE06-D3(BJ)": -0.5, "rev-vdW-DF2": -0.55, "RPBE": -0.73, "ωB97M-V on a cluster": -0.45}, {"member": "O", "note": "Its radical was aimed by rule, with no wider search.", "r²SCAN+rVV10": -0.38, "HSE06-D3(BJ)": -0.22, "rev-vdW-DF2": -0.34, "RPBE": -0.41}, {"member": "OH", "note": "Its radical was aimed by rule, with no wider search.", "r²SCAN+rVV10": -0.95, "CCSD(T) on a cluster": -0.83, "HSE06-D3(BJ)": -0.9, "rev-vdW-DF2": -1.04, "RPBE": -1.18, "ωB97M-V on a cluster": -0.85}], "agreement": {"margin": 0.03, "all methods but CCSD(T) on a cluster and RPBE and ωB97M-V on a cluster": {"on_each_member's_sign": {"agree": 4, "disagree": 0}, "on_each_pair's_order": {"agree": 5, "disagree": 0, "too_close_to_tell": 1}}, "all methods": {"on_each_member's_sign": {"agree": 4, "disagree": 0}, "on_each_pair's_order": {"agree": 5, "disagree": 0, "too_close_to_tell": 1}}, "HSE06-D3(BJ) against r²SCAN+rVV10": {"on_each_member's_sign": {"agree": 4, "disagree": 0}, "on_each_pair's_order": {"agree": 5, "disagree": 0, "too_close_to_tell": 1}, "mean_difference": 0.095, "mean_absolute_difference_as_percent_of_the_mean_size": 18.3, "mean_absolute_difference_in_changes_between_members_as_percent_of_their_mean_size": 36.8}, "rev-vdW-DF2 against r²SCAN+rVV10": {"on_each_member's_sign": {"agree": 4, "disagree": 0}, "on_each_pair's_order": {"agree": 5, "disagree": 0, "too_close_to_tell": 1}, "mean_difference": -0.0325, "mean_absolute_difference_as_percent_of_the_mean_size": 9.6, "mean_absolute_difference_in_changes_between_members_as_percent_of_their_mean_size": 23.2}, "RPBE against r²SCAN+rVV10": {"on_each_member's_sign": {"agree": 4, "disagree": 0}, "on_each_pair's_order": {"agree": 5, "disagree": 0, "too_close_to_tell": 1}, "mean_difference": -0.13, "mean_absolute_difference_as_percent_of_the_mean_size": 23.7, "mean_absolute_difference_in_changes_between_members_as_percent_of_their_mean_size": 46.5}, "CCSD(T) on a cluster against r²SCAN+rVV10": {"on_each_member's_sign": {"agree": 3, "disagree": 0}, "on_each_pair's_order": {"agree": 3, "disagree": 0}, "mean_difference": 0.137, "mean_absolute_difference_as_percent_of_the_mean_size": 22.7, "mean_absolute_difference_in_changes_between_members_as_percent_of_their_mean_size": 12.1}, "ωB97M-V on a cluster against r²SCAN+rVV10": {"on_each_member's_sign": {"agree": 3, "disagree": 0}, "on_each_pair's_order": {"agree": 3, "disagree": 0}, "mean_difference": 0.107, "mean_absolute_difference_as_percent_of_the_mean_size": 17.7, "mean_absolute_difference_in_changes_between_members_as_percent_of_their_mean_size": 24.1}}}]}